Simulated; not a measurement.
{"formula": "AgZn2GaSe4", "space_group": "I-42m", "property": "point defect", "of": {"defect": "Mn on Zn's site"}, "method": {"name": "r²SCAN supercell at one k-point, searched from several starting structures in PBEsol, corrected for its size, and set against HSE06's band edges", "program": "VASP 6.6.1, with our DFT code for the band edges and the permittivity, and pydefect 0.10.1 for the correction", "known_error": "Twenty-nine levels of Ti to Cu, nearly all in tetrahedral semiconductors, were 0.2 eV from measured ones on average, but both in gaps of over 3.5 eV were 0.8 too high; formation energies were 0.5 eV off for Schottky and Frenkel pairs, nearly all in halides, and a like calculation of neutral oxygen vacancies was 0.8 eV off."}, "notes": ["Charges from +3 to −1 were calculated, in a supercell of 48 atoms whose images lie 10.8 Å apart. There, at one mean-value k-point, away from Γ, VASP relaxed 26 defect structures with PBEsol, and then, with r²SCAN, the best at each charge that the defect held. A relaxation stops, often at its first step in the second functional, once it is predicted to gain under 4 meV more in the first or 8 meV in the second, and that gain is counted. One that runs out of steps may have up to 50 meV left. The size correction (after Kumagai and Oba) uses a static permittivity of 10.0 to 10.1 by axis.", "The remaining notes are on the crystal's structure and ground state.", "r²SCAN puts Cu's and Ag's filled d levels too high, so such a compound's gap is typically 0.6 to 1.1 eV too narrow, and can close."], "caution": "Some of these results are doubtful; see the notes after them.", "values": {"host_band_gap_eV": 1.84, "stable_charges": [0], "further_charges_may_be_stable": true, "transition_levels": [], "formation_energy_with_fermi_level_at_valence_band_top_eV": {"+2": 0.65, "+1": 0.16, "0": -0.01}, "formation_energy_with_fermi_level_in_mid_gap_eV": -0.01, "growth_for_these_energies": {"favours_the_defect": "most", "chemical_potentials_from_elements_at_0_K_eV": {"Mn": -1.74, "Zn": -1.56}, "in_equilibrium_with": ["the phases into which the crystal would decompose, in its place", "solid ZnSe from the Materials Project", "solid MnSe from the Materials Project"]}, "unpaired_electrons": {"0": 5}}, "structure": {"cell": {"a": 5.823, "c": 11.212}, "sites": [["Ag", "2a", 0, 0, 0], ["Zn", "4d", 0, 0.5, 0.25], ["Ga", "2b", 0, 0, 0.5], ["Se", "8i", 0.2346, 0.2346, 0.3707]], "relaxed_in": "r²SCAN", "starting_structure": "a calculated one from the Materials Project"}, "ground_state": {"method": "r²SCAN", "program": "our DFT code", "energy_above_hull_meV_per_atom": 9, "magnetic_order": "none"}, "notes_on_the_results": {"notes": ["Aligned by the mean electrostatic potential, HSE06's valence-band top lies 0.36 eV below r²SCAN's, and its conduction-band bottom 0.22 eV above r²SCAN's, whose gap is 1.25 eV with the supercell's settings. Unless it is said below, a deep level stays put while those edges move, so its depth changes by that edge's shift.", "The defect is neutral at every Fermi level, with no level in the gap. No positive state was found to be stable in the gap (though the crossing (+1/0) lies only 0.17 eV inside the valence band).", "At a charge of 0, with five unpaired electrons and 96% of the atoms' spin on one Mn, it has 4 Se at 2.53 Å, where Zn had 4 Se at 2.47 Å.", "These energies put the crystal 9 meV per atom above its competing phases of other formulas, which is within the functional's error, so it is taken as level with them, which narrows the chemical potentials' range or fixes them.", "Where Mn has a partly filled d or f shell, its levels are less sure, since r²SCAN misplaces such a shell. At a charge of +1 the defect misses being stable only because an empty level with a wide orbital is taken to move with the valence-band top. If that level is really the defect's own, the defect may turn positive in the gap after all.", "With the Fermi level at the valence-band top, the formation energy is 2.55 eV at a charge of +3. By these runs that charge is never stable, and in a larger cell the defect may not keep it.", "Elemental Mn is taken as antiferromagnetic, body-centred cubic δ-Mn. That came out below α-Mn, the real form at room temperature, in the collinear magnetic orders that we calculated. When neutral it costs about nothing, so it mixes freely with the host.", "At a charge of +2 and +1, where it isn't stable, the last carriers may be the band's own, which only so small a cell holds near the defect. Only the nearest neighbours are listed, so longer bonds may be left out.", "The remaining notes are on the crystal's structure and ground state.", "Learned potentials relaxed some other structures of this formula and put them higher, and DFT didn't calculate them, so one may still be lower."]}, "run_times": {"this_property": ["Our DFT code, r²SCAN single point (8 atoms, 75 k-points): 5 s on 4 vCPUs (Intel Xeon 6975P-C).", "Our DFT code, HSE06 single point (8 atoms, 75 k-points): 35 s on 16 vCPUs (AMD EPYC).", "Our DFT code, r²SCAN single point with band energies (8 atoms, 5×5×5 k-mesh, bands at 4 k-points): 9 s on 4 vCPUs (AMD EPYC).", "Our DFT code, r²SCAN DFPT Γ-point phonons, permittivity and Born charges with their ground state (8 atoms, 147 k-points, 8×8×8 k-mesh for the density and further k-points of its own for the field's response): 74 s on 16 vCPUs (AMD EPYC).", "pydefect, finite-size charge corrections, 27 runs: 2 to 3 s each on 4 vCPUs, summing to 58 s.", "Its runs, timed or not, include those on the perfect crystal, and any on an element, but not those behind its hull of competing phases."]}}